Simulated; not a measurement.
{"capacitor": "A film of tetragonal (P4mm) PbTiO₃ (001), 16 cation planes thick, ending in TiO₂ below and PbO above, at the polar bulk's lattice, between Pd(001) electrodes", "model": "It's a periodic stack at 0 K, which starts as one domain with abrupt, coherent interfaces, though the search may move their outermost anions. One slab of the electrode joins the film's top to the next image's bottom, which shorts the capacitor. The cell's area is 15.0 Å², each plane has 1 of the film's cations, and the electrodes are strained onto it. All but three planes at each face of the film move sideways as one, so in its middle the octahedra can't tilt, nor the film polarise in its plane. Each electrode is centred on the fourfold axis of a simple perovskite's cell, and the stack is held to whatever symmetry it has.", "method": "Plane-wave PAW DFT in VASP 6.6.1 at 520 eV, with 9 irreducible k-points, Gaussian smearing of 0.15 eV and no spin. For each face the learned potential PET-MAD proposed structures, from the registries that keep a simple perovskite's fourfold axis, at one orientation of the electrode. Where it found several low ones, they were ranked by three DFT steps each, in a film of 9 cation planes whose middle was held as in the bulk. The whole stack's atoms and its third cell vector were then relaxed in r²SCAN+rVV10, with PET-MAD proposing the steps. Every other method is a single point on that structure. A barrier is the distance from the Fermi level to the film's band edge, extrapolated to its outermost cations along the straight line of the electrostatic potential at its middle's atoms, whose slope is the field. In a polar (001) fluorite that line is fitted with a tail from each face, which falls to 31% a plane, so its field is the one that the middle would have without the faces' distortions. r²SCAN+rVV10's edges are those of a crystal that repeats the film's middle, on a Γ-centred mesh and without spin–orbit coupling. Each other method's edges are those, moved by its difference from r²SCAN+rVV10 in the bulk. r²SCAN+rVV10, PBEsol, LDA and RPBE, whose gaps are too small, are each self-consistent in the whole stack, as is TASK, whose gap is wider. The values with HSE06's edges keep r²SCAN+rVV10's potential and Fermi level in the stack. HSE06's shift of the bulk's edges is calculated with the PAW file Pb_d, and everything else with Pb_d_GW. The polarisation is the Berry phase of the crystal that repeats the middle, and the displacement field adds the electrons' response to the film's field, by PBEsol's optical permittivity. A layer's offset is null where it lacks a fifth or more of the bulk's anions. A contact is a pair within 1.2 times the sum of its covalent radii, and isn't a bond where anions lie between two metals.", "known_errors": "These ideal interfaces miss our marks against measured ones, which are rough, oxidised and full of defects. Our 52 barriers with HSE06's edges are a mean of 0.6 eV (28%) off, counting three that we couldn't calculate as wholly wrong, and their changes between electrodes 0.47 eV (94%), with 71% of signs right. In GaN the Fermi level always came out too near the valence band, by up to 1.2 eV. In our own tests, HSE06 in the whole stack differed from its edges alone by a mean of 0.15 eV, and by up to 0.7 (25%). An electrode twice as thick moved two stacks' barriers by up to 0.07 eV (3%), and Quantum ESPRESSO matched VASP's PBEsol barriers to a mean of 0.01 eV (under 1%). The barriers' changes on switching also miss our mark. Eight are a mean of 0.7 eV (130%) from measured ones, which is worse than guessing no change. SrRuO₃'s screening length on BaTiO₃ is 2.1 and 3.4 times two measured ones. An electrode twice as thick moved two stacks' changes by 0.05 eV (14 and 10%). The four built-in voltages that we checked against measurements were a mean of 1.3 V (about 190%) off, and two had the wrong sign. These energies have no measured values to be checked against. Faces of nearly the same energy can have very different barriers, and the search can miss a lower one. Between HfO₂, Hf₀.₅Zr₀.₅O₂ and ZrO₂ on one electrode, beyond the usual shift between those films, 30% of the barriers differed by over 0.25 eV (14% of their mean), and the worst by 2.5 eV, which can reverse the change on switching. So such a difference may come from the face that was found, and not from the film or electrode.", "numerical_checks": {"polarised_upwards": "The relaxation took 7 DFT points, and left a largest force of 0.026 eV/Å. A single point with spin ended with moments of up to 0.41 µB, on Pd, and an energy 0.054 eV a cell lower. A finer k-mesh moves PBEsol's barriers by up to 0.028 eV (1.6% of its gap), and the voltage across the film from -0.423 to -0.459 V (by 9%). Spin moves r²SCAN+rVV10's barriers by up to 0.051 eV (2.5% of its gap), and the voltage across the film from -0.494 to -0.553 V (by 12%).", "polarised_downwards": "The relaxation took 9 DFT points, and left a largest force of 0.012 eV/Å. A single point with spin ended with moments of up to 0.44 µB, on Pd, and an energy 0.080 eV a cell lower. A finer k-mesh moves PBEsol's barriers by up to 0.011 eV (0.6% of its gap), and the voltage across the film from 1.328 to 1.317 V (by 1%). Spin moves r²SCAN+rVV10's barriers by up to 0.040 eV (2.0% of its gap), and the voltage across the film from 1.426 to 1.440 V (by 1%)."}, "doubts": ["Some of these results are doubtful; see the notes after them."], "the_film's_bulk": {"lattice": "stress-free", "atoms_in_its_cell": 5, "that_cell's_r²SCAN+rVV10_edges_A": [3.879, 3.879, 4.179], "angles_deg": [90.0, 90.0, 90.0], "gaps_eV": {"r²SCAN+rVV10": 2.04, "PBEsol": 1.7, "LDA": 1.64, "RPBE": 1.78, "TASK": 2.55, "HSE06": 2.94}, "the_polar_phase's_r²SCAN+rVV10_polarisation_across_the_film_uC_per_cm2": 91.8, "its_PBEsol_optical_permittivity": 6.77}, "the_electrodes": {"crystal": "fcc Pd", "face": "Pd(001)", "r²SCAN+rVV10_bulk_a_b_c_A": [3.899, 3.899, 3.899], "principal_strains_to_fit_the_film_percent": [-0.5, -0.5], "atomic_planes": 5, "atoms_in_its_first_plane": {"Pd": 2}}, "on_switching": {"about": "Each electrode keeps one registry in both polarities, but its bonding can change. The effective screening length is ε₀ times the barrier's change over the displacement field's, and is negative where that bonding outweighs the imperfect screening.", "the_bottom_electrode": {"electron_barrier_with_the_polarisation_pointing_away_less_towards_it_eV": {"r²SCAN+rVV10": 1.16, "PBEsol": 1.05, "LDA": 1.04, "RPBE": 1.09, "TASK": 1.34, "the_methods_agree_in_sign": "yes", "PBEsol_on_a_finer_k-mesh": 1.06, "r²SCAN+rVV10_with_spin": 1.25}, "r²SCAN+rVV10_effective_screening_length_A": 0.077}, "the_top_electrode": {"electron_barrier_with_the_polarisation_pointing_away_less_towards_it_eV": {"r²SCAN+rVV10": 0.76, "PBEsol": 0.7, "LDA": 0.71, "RPBE": 0.73, "TASK": 0.9, "the_methods_agree_in_sign": "yes", "PBEsol_on_a_finer_k-mesh": 0.71, "r²SCAN+rVV10_with_spin": 0.74}, "r²SCAN+rVV10_effective_screening_length_A": 0.051}, "built-in_voltage_as_the_top's_electron_barrier_less_the_bottom's_interpolated_to_no_displacement_field_V": {"r²SCAN+rVV10": 0.73, "PBEsol": 0.69, "LDA": 0.69, "RPBE": 0.7, "TASK": 0.81, "the_methods_agree_in_sign": "yes"}, "mean_of_the_two_electron_barriers_upwards_less_downwards_eV": {"r²SCAN+rVV10": 0.2, "PBEsol": 0.18, "LDA": 0.16, "RPBE": 0.18, "TASK": 0.22, "the_methods_agree_in_sign": "yes"}, "energy_polarised_upwards_less_downwards_J_per_m2": {"r²SCAN+rVV10": -0.91, "PBEsol": -0.78, "LDA": -0.34, "RPBE": -2.0, "the_methods_agree_in_sign": "yes", "PBEsol_on_a_finer_k-mesh": -0.76, "r²SCAN+rVV10_with_spin": -0.88}, "r²SCAN+rVV10_voltage_on_the_top_electrode_that_would_make_both_equally_stable_to_first_order_V": 0.69}, "polarised_upwards": {"outcome": "It stays polar, with 93% of the bulk's polarisation across its middle.", "between_the_outermost_cation_planes_A": 31.23, "barriers_at_the_bottom_and_top_eV": {"HSE06's edges on r²SCAN+rVV10's line-up": {"for_electrons": [1.68, 1.18], "for_holes": [1.24, 1.74]}, "r²SCAN+rVV10": {"for_electrons": [1.15, 0.66], "for_holes": [0.87, 1.36]}, "PBEsol": {"for_electrons": [0.95, 0.52], "for_holes": [0.73, 1.16]}, "LDA": {"for_electrons": [0.9, 0.46], "for_holes": [0.72, 1.16]}, "RPBE": {"for_electrons": [0.99, 0.53], "for_holes": [0.77, 1.23]}, "TASK": {"for_electrons": [1.4, 0.78], "for_holes": [1.13, 1.76]}, "PBEsol_on_a_finer_k-mesh": {"for_electrons": [0.95, 0.5], "for_holes": [0.72, 1.18]}, "r²SCAN+rVV10_with_spin": {"for_electrons": [1.2, 0.65], "for_holes": [0.82, 1.37]}}, "upward_field_in_the_film_MV_per_cm": {"r²SCAN+rVV10": -1.6, "PBEsol": -1.4, "LDA": -1.4, "RPBE": -1.5, "TASK": -2.0}, "r²SCAN+rVV10_in_the_middle": {"upward_polarisation_of_its_structure_at_no_field_uC_per_cm2": 85.3, "upward_displacement_field_uC_per_cm2": 84.4, "strain_across_the_film_percent": -0.8}, "r²SCAN+rVV10_cation_planes_from_the_bottom": {"height_A": [0.0, 2.17, 4.13, 6.34, 8.28, 10.48, 12.42, 14.63, 16.57, 18.77, 20.71, 22.92, 24.86, 27.07, 29.02, 31.23], "cations'_offset_above_their_layer's_anions_A": [0.31, 0.4, 0.32, 0.42, 0.32, 0.43, 0.31, 0.42, 0.31, 0.42, 0.31, 0.42, 0.31, 0.43, 0.32, 0.43], "that_offset_in_the_bulk_A": [0.34, 0.47, 0.34, 0.47, 0.34, 0.47, 0.34, 0.47, 0.34, 0.47, 0.34, 0.47, 0.34, 0.47, 0.34, 0.47], "states_at_the_Fermi_level_per_eV_and_cation": [0.055, 0.0042, 0.0012, 0.00011, 3e-05, 4.2e-06, 1e-06, 2e-07, 2.1e-06, 1.4e-06, 4.8e-05, 4.5e-05, 0.0011, 0.0027, 0.02, 0.12], "cations'_mean_Bader_charge_e": [2.23, 1.43, 2.29, 1.43, 2.29, 1.43, 2.29, 1.43, 2.29, 1.43, 2.29, 1.43, 2.29, 1.43, 2.29, 1.12]}, "r²SCAN+rVV10_interfaces": {"bottom": {"outermost_cations_to_the_electrode's_first_plane_A": 2.37, "that_plane's_buckling_A": 0.0, "outermost_non-metals'_heights_beyond_those_cations_A": {"O": [0.31, 0.31]}, "contacts_from_the_film_to_the_electrode": [{"pair": "O–Pd", "per_nm2": 13.3, "shortest_and_mean_A": [2.06, 2.07]}, {"pair": "Ti–Pd", "per_nm2": 26.6, "shortest_and_mean_A": [3.06, 3.07]}], "Bader_charge_of_the_electrode's_nearer_half_e_per_nm2": 1.81, "outermost_non-metals'_mean_Bader_charges_e": {"O": -1.12}, "search": "Of 4 structures relaxed on PET-MAD, no other was distinct and low enough to try in DFT."}, "top": {"outermost_cations_to_the_electrode's_first_plane_A": 2.49, "that_plane's_buckling_A": 0.2, "outermost_non-metals'_heights_beyond_those_cations_A": {"O": [-0.43]}, "contacts_from_the_film_to_the_electrode": [{"pair": "Pb–Pd", "per_nm2": 6.6, "shortest_and_mean_A": [2.59, 2.59]}], "Bader_charge_of_the_electrode's_nearer_half_e_per_nm2": -1.62, "outermost_non-metals'_mean_Bader_charges_e": {"O": -1.16}, "search": "PET-MAD relaxed 4 structures, and DFT tried 2. In J/m² over the chosen one, as the mean of both polarities, they had 0.00, 0.07 in r²SCAN+rVV10, roughly, and 0.00, 0.04 on PET-MAD."}}, "r²SCAN+rVV10_structure": {"formula": "Ti8O24Pb8Pd10", "cell_A": [[3.879, 0.0, 0.0], [0.0, 3.879, 0.0], [0.0, 1.939, 44.009]], "atoms_x_y_z_A": "Pd 1.94 1.94 -4.38; Pd 0.00 0.00 -4.37; Pd 0.00 1.94 -2.38; Pd 1.94 0.00 -2.37; O 1.94 0.00 -0.31; O 0.00 1.94 -0.31; Ti 1.94 1.94 0.00; O 1.94 1.94 1.78; Pb 0.00 0.00 2.17; O 1.94 0.00 3.81; O 0.00 1.94 3.81; Ti 1.94 1.94 4.13; O 1.94 1.94 5.91; Pb 0.00 0.00 6.34; O 1.94 0.00 7.96; O 0.00 1.94 7.96; Ti 1.94 1.94 8.28; O 1.94 1.94 10.06; Pb 0.00 0.00 10.48; O 1.94 0.00 12.11; O 0.00 1.94 12.11; Ti 1.94 1.94 12.42; O 1.94 1.94 14.20; Pb 0.00 0.00 14.63; O 1.94 0.00 16.25; O 0.00 1.94 16.25; Ti 1.94 1.94 16.57; O 1.94 1.94 18.35; Pb 0.00 0.00 18.77; O 1.94 0.00 20.40; O 0.00 1.94 20.40; Ti 1.94 1.94 20.71; O 1.94 1.94 22.49; Pb 0.00 0.00 22.92; O 1.94 0.00 24.54; O 0.00 1.94 24.54; Ti 1.94 1.94 24.86; O 1.94 1.94 26.64; Pb 0.00 0.00 27.07; O 1.94 0.00 28.69; O 0.00 1.94 28.69; Ti 1.94 1.94 29.02; O 1.94 1.94 30.81; Pb 0.00 0.00 31.23; Pd 1.94 1.94 33.63; Pd 0.00 0.00 33.83; Pd 1.94 0.00 35.70; Pd 0.00 1.94 35.70; Pd 1.94 1.94 37.67; Pd 0.00 0.00 37.68"}}, "polarised_downwards": {"outcome": "It stays polar, with 55% of the bulk's polarisation across its middle.", "between_the_outermost_cation_planes_A": 29.91, "barriers_at_the_bottom_and_top_eV": {"HSE06's edges on r²SCAN+rVV10's line-up": {"for_electrons": [0.52, 1.94], "for_holes": [2.32, 0.89]}, "r²SCAN+rVV10": {"for_electrons": [0.0, 1.42], "for_holes": [1.94, 0.52]}, "PBEsol": {"for_electrons": [-0.11, 1.22], "for_holes": [1.7, 0.37]}, "LDA": {"for_electrons": [-0.15, 1.18], "for_holes": [1.68, 0.36]}, "RPBE": {"for_electrons": [-0.1, 1.26], "for_holes": [1.77, 0.42]}, "TASK": {"for_electrons": [0.06, 1.68], "for_holes": [2.39, 0.77]}, "PBEsol_on_a_finer_k-mesh": {"for_electrons": [-0.11, 1.21], "for_holes": [1.7, 0.38]}, "r²SCAN+rVV10_with_spin": {"for_electrons": [-0.04, 1.4], "for_holes": [1.98, 0.54]}}, "upward_field_in_the_film_MV_per_cm": {"r²SCAN+rVV10": 4.8, "PBEsol": 4.4, "LDA": 4.4, "RPBE": 4.5, "TASK": 5.4}, "r²SCAN+rVV10_in_the_middle": {"upward_polarisation_of_its_structure_at_no_field_uC_per_cm2": -50.7, "upward_displacement_field_uC_per_cm2": -47.9, "strain_across_the_film_percent": -3.8}, "r²SCAN+rVV10_cation_planes_from_the_bottom": {"height_A": [0.0, 1.88, 3.96, 5.9, 7.96, 9.92, 11.98, 13.94, 16.0, 17.96, 20.02, 21.98, 24.05, 25.98, 28.09, 29.91], "cations'_offset_above_their_layer's_anions_A": [-0.19, -0.22, -0.18, -0.21, -0.18, -0.21, -0.18, -0.21, -0.18, -0.21, -0.18, -0.22, -0.18, -0.24, -0.14, -0.3], "that_offset_in_the_bulk_A": [-0.34, -0.47, -0.34, -0.47, -0.34, -0.47, -0.34, -0.47, -0.34, -0.47, -0.34, -0.47, -0.34, -0.47, -0.34, -0.47], "states_at_the_Fermi_level_per_eV_and_cation": [0.12, 0.022, 0.024, 0.00075, 0.00086, 5.6e-05, 4.4e-05, 1.2e-05, 3.3e-05, 8.5e-05, 0.00032, 0.00064, 0.0054, 0.015, 0.063, 0.19], "cations'_mean_Bader_charge_e": [2.13, 1.44, 2.32, 1.44, 2.32, 1.44, 2.32, 1.44, 2.32, 1.44, 2.32, 1.44, 2.32, 1.44, 2.31, 1.36]}, "r²SCAN+rVV10_interfaces": {"bottom": {"outermost_cations_to_the_electrode's_first_plane_A": 2.05, "that_plane's_buckling_A": 0.0, "outermost_non-metals'_heights_beyond_those_cations_A": {"O": [-0.19, -0.19]}, "contacts_from_the_film_to_the_electrode": [{"pair": "O–Pd", "per_nm2": 13.3, "shortest_and_mean_A": [2.23, 2.23]}, {"pair": "Ti–Pd", "per_nm2": 26.6, "shortest_and_mean_A": [2.82, 2.82]}], "Bader_charge_of_the_electrode's_nearer_half_e_per_nm2": -0.68, "outermost_non-metals'_mean_Bader_charges_e": {"O": -1.18}, "search": "Of 4 structures relaxed on PET-MAD, no other was distinct and low enough to try in DFT."}, "top": {"outermost_cations_to_the_electrode's_first_plane_A": 2.53, "that_plane's_buckling_A": 0.32, "outermost_non-metals'_heights_beyond_those_cations_A": {"O": [0.3]}, "contacts_from_the_film_to_the_electrode": [{"pair": "O–Pd", "per_nm2": 6.6, "shortest_and_mean_A": [2.07, 2.07]}, {"pair": "Pb–Pd", "per_nm2": 6.6, "shortest_and_mean_A": [2.69, 2.69]}], "Bader_charge_of_the_electrode's_nearer_half_e_per_nm2": 0.73, "outermost_non-metals'_mean_Bader_charges_e": {"O": -1.15}, "search": "PET-MAD relaxed 4 structures, and DFT tried 2. In J/m² over the chosen one, as the mean of both polarities, they had 0.00, 0.07 in r²SCAN+rVV10, roughly, and 0.00, 0.04 on PET-MAD."}}, "r²SCAN+rVV10_structure": {"formula": "Pb8O24Ti8Pd10", "cell_A": [[3.879, 0.0, 0.0], [0.0, 3.879, 0.0], [0.0, 1.939, 42.432]], "atoms_x_y_z_A": "Pd 0.00 1.94 -6.03; Pd 1.94 0.00 -6.01; Pd 1.94 1.94 -4.05; Pd 0.00 0.00 -4.05; Pd 0.00 1.94 -2.05; Pd 1.94 0.00 -2.04; Ti 1.94 1.94 0.00; O 1.94 0.00 0.19; O 0.00 1.94 0.19; Pb 0.00 0.00 1.88; O 1.94 1.94 2.09; Ti 1.94 1.94 3.96; O 1.94 0.00 4.14; O 0.00 1.94 4.14; Pb 0.00 0.00 5.90; O 1.94 1.94 6.11; Ti 1.94 1.94 7.96; O 1.94 0.00 8.15; O 0.00 1.94 8.15; Pb 0.00 0.00 9.92; O 1.94 1.94 10.13; Ti 1.94 1.94 11.98; O 1.94 0.00 12.16; O 0.00 1.94 12.16; Pb 0.00 0.00 13.94; O 1.94 1.94 14.15; Ti 1.94 1.94 16.00; O 1.94 0.00 16.18; O 0.00 1.94 16.18; Pb 0.00 0.00 17.96; O 1.94 1.94 18.17; Ti 1.94 1.94 20.02; O 0.00 1.94 20.20; O 1.94 0.00 20.21; Pb 0.00 0.00 21.98; O 1.94 1.94 22.19; Ti 1.94 1.94 24.05; O 1.94 0.00 24.23; O 0.00 1.94 24.23; Pb 0.00 0.00 25.98; O 1.94 1.94 26.22; Ti 1.94 1.94 28.09; O 1.94 0.00 28.23; O 0.00 1.94 28.23; Pb 0.00 0.00 29.91; O 1.94 1.94 30.21; Pd 1.94 1.94 32.28; Pd 0.00 0.00 32.60; Pd 1.94 0.00 34.45; Pd 0.00 1.94 34.45"}}, "notes_on_the_results": {"doubts": ["With the film polarised downwards, in r²SCAN+rVV10 a band edge at a face is within 0.3 eV of the Fermi level or past it, so carriers may spill into the film and screen it more than they would with the true gap."]}, "run_times": ["r²SCAN+rVV10 relaxation of the film's bulk crystal in VASP (5 atoms): 538 s on 32 vCPUs (AMD EPYC).", "r²SCAN+rVV10, PBEsol, LDA, RPBE, TASK band edges of the film's bulk crystal in VASP (5 atoms): 48 s on 32 vCPUs (AMD EPYC).", "r²SCAN+rVV10, HSE06 band edges of the film's bulk crystal in VASP (5 atoms): 689 s on 32 vCPUs (AMD EPYC).", "r²SCAN+rVV10 Berry phases and PBEsol optical permittivity of the film's bulk crystal in VASP (5 atoms): 880 s on 32 vCPUs (AMD EPYC).", "r²SCAN+rVV10 relaxation of an electrode's bulk crystal in VASP (4 atoms): 240 s on 16 vCPUs (AMD EPYC).", "search for an interface's structure with the learned potential PET-MAD, 4 runs (27 to 28 atoms): 41 to 46 s each on 8 vCPUs (Intel Xeon).", "first relaxation of a capacitor with the learned potential PET-MAD, 4 runs (32 to 50 atoms): 14 to 26 s each on 8 vCPUs (AMD EPYC, Intel Xeon).", "r²SCAN+rVV10 relaxation of a capacitor in VASP, with steps from PET-MAD, 4 runs (32 to 50 atoms): 410 to 2,021 s each on 32 vCPUs (AMD EPYC).", "r²SCAN+rVV10 single point of a capacitor in VASP, with Bader charges by critic2, 2 runs (50 atoms): 534 to 557 s each on 32 vCPUs (AMD EPYC).", "PBEsol, LDA, RPBE single points of a capacitor in VASP, 2 runs (50 atoms): 316 to 339 s each on 32 vCPUs (AMD EPYC, Intel Xeon).", "PBEsol single point of a capacitor in VASP, 2 runs (50 atoms): 555 to 568 s each on 32 vCPUs (AMD EPYC).", "r²SCAN+rVV10 single point of a capacitor with spin in VASP, 2 runs (50 atoms): 826 to 1,180 s each on 32 vCPUs (AMD EPYC, Intel Xeon).", "TASK single point of a capacitor in VASP, 2 runs (50 atoms): 307 to 482 s each on 32 vCPUs (AMD EPYC).", "r²SCAN+rVV10 band edges and Berry phase of a crystal that repeats the film's middle in VASP, 2 runs (5 atoms): 110 to 115 s each on 32 vCPUs (AMD EPYC)."]}